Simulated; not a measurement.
{"formula": "CrO", "space_group": "Cccm", "property": "magnetic ground state among collinear orders", "method": {"name": "r²SCAN+U (U = 1 eV on Cr)", "program": "dft", "known_error": "On oxides and halides with a U in our tests, it told rightly whether a magnet has a net moment or is an antiferromagnet in 158 of 184, missed measured ordered moments by 0.3 μB on average, and gave an order to 10 of 11 that really have none. Its competing phases and elements may have used one too. Put on one zero, their energies agreed within 0.13 meV per atom in nine of ten, but about one magnetic run in fifty ended in another state."}, "notes": ["The moments are spins alone, and a site's is that within a sphere whose radius is about 0.4 of its atom's shortest bond.", "In our tests on oxides, the gap in r²SCAN with a U missed measured ones by 0.5 eV on average, and was about as often too wide as too narrow."], "caution": "Some of these results are doubtful; see the notes after them.", "values": {"magnetic_order": "antiferromagnetic", "kind_of_order_is_decided_in_this_method": true, "net_moment_μB_per_formula_unit": 0.0, "site_moments_μB": {"Cr": [2.87, -2.87]}, "list_of_orders": [{"order": "the ground state's order (spins opposed in all of the bridged Cr–Cr pairs at 3.04 Å, all of the other Cr–Cr pairs at 3.04 Å, half of the Cr–Cr pairs at 3.42 Å and none at 5.33 Å)", "energy_meV_per_magnetic_atom": -252}, {"order": "spins opposed in all of the bridged Cr–Cr pairs at 3.04 Å, all of the other Cr–Cr pairs at 3.04 Å, half of the Cr–Cr pairs at 3.42 Å and all at 5.33 Å", "energy_meV_per_magnetic_atom": -252}, {"order": "spins opposed in none of the bridged Cr–Cr pairs at 3.04 Å, all of the other Cr–Cr pairs at 3.04 Å, half of the Cr–Cr pairs at 3.42 Å and all at 5.33 Å", "energy_meV_per_magnetic_atom": -243}, {"order": "parallel spins", "energy_meV_per_magnetic_atom": 0}]}, "structure": {"cell": {"a": 4.144, "b": 4.237, "c": 5.355}, "sites": [["Cr", "4e", 0.25, 0.25, 0], ["O", "4a", 0, 0, 0.25]], "relaxed_in": "r²SCAN+U (U = 1 eV on Cr)", "starting_structure": "a calculated one from the Materials Project"}, "ground_state": {"method": "r²SCAN+U", "program": "dft", "energy_above_hull_meV_per_atom": 79}, "notes_on_the_results": {"notes": ["By their coarse meshes of k-points, the list's energies can be several meV off.", "The crystal's relaxation began in space group C2/c with 4 atoms in the primitive cell, and ended within 0.03 Å of the higher symmetry of space group Cccm.", "The lowest calculated mixture of competing phases rests on the fitted energy of Cr, with which that metal's compounds are usually off by 0.1 eV for each of its atoms, and seldom by over 0.3. Alloys and other metal-rich compounds of Cr are left out in r²SCAN+U, and one of them might lower the mixture.", "Spins are opposed in all of the Cr–Cr pairs at 2.96 Å and in all at 3.39 Å. The spins form alternating (100) layers, 2.1 Å apart.", "This is the lowest state found from 14 collinear starts. The list's distances and energies, per Cr, are from rougher runs with fewer k-points, on the structure relaxed from parallel spins. With the two compared states relaxed and with the full k-points, this state lies 275 meV per Cr below parallel spins. In rougher runs, whose k-points may differ, another magnetic order has nearly the lowest one's energy, and a gap in r²SCAN+U that is about 0.5 eV wider. The list leaves out further states, from −243 up. In the list, the state at 0 is a metal.", "The electrons with a U may settle in several states, and this is the lowest that a search found in this cell."]}}